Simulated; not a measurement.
{"formula": "Rb2YUS4", "space_group": "P2/m", "property": "Bader charges", "method": {"name": "r²SCAN+rVV10, with Bader's analysis of the density", "program": "our DFT code", "known_error": "In our tests on over 100 crystals, our DFT code's and VASP's mean charges of an element differed by 0.01 e in the median, and by about 0.3 e at most, in perchlorates, where our DFT code's match a calculation with all the electrons."}, "notes": ["A Bader charge is not an oxidation state: in a salt it's usually smaller, and in an alloy it also counts how the atoms share the space.", "Our own script averages the atoms' charges, and gives any maximum of the density on a bond between two like atoms of a non-metal or metalloid to those atoms.", "Electrons between the atoms, as in an electride, count as an atom's unless the density has a maximum there.", "The values leave out spin–orbit coupling.", "The remaining notes are on the crystal's structure and ground state.", "A partly filled 5f shell has several states in r²SCAN, and a calculation can end in one that is up to 0.1 eV per atom above the lowest, with another gap and another ranking of the magnetic orders.", "The ground state's moments on uranium are the spins alone, without the orbital moments that spin–orbit coupling brings. The real moments on uranium, and their order, may be quite different, or they may vanish.", "r²SCAN puts the filled 5f levels of uranium too high and the empty ones too low, which can close a gap, and then makes its magnetic order unreliable.", "r²SCAN+rVV10 can give a metal moments that are too large, or that the real one lacks, and can choose the wrong order."], "caution": "The crystal's structure or ground state is in some doubt; see the notes after the results.", "structure": {"cell": {"a": 7.122, "b": 4.103, "c": 7.967, "beta": 107.25}, "sites": [["Rb", "1a", 0, 0, 0], ["Rb", "1e", 0.5, 0.5, 0], ["Y", "1f", 0, 0.5, 0.5], ["U", "1g", 0.5, 0, 0.5], ["S", "2m", 0.2266, 0, 0.6947], ["S", "2n", 0.2617, 0.5, 0.3032]], "relaxed_in": "r²SCAN+rVV10", "starting_structure": "a calculated one from the Alexandria database"}, "values": {"mean_charges_e": {"Rb": 0.79, "Y": 2.02, "U": 1.94, "S": -1.39}, "mean_basin_volumes_Å3": {"Rb": 27.4, "Y": 14.9, "U": 21.6, "S": 32.7}}, "ground_state": {"method": "r²SCAN+rVV10", "program": "our DFT code", "energy_above_hull_meV_per_atom": 4, "magnetic_order": "ferromagnetic", "kind_of_order_is_decided_in_this_method": false}, "notes_on_the_results": {"notes": ["The remaining notes are on the crystal's structure and ground state.", "The magnetic order is undecided, since the lowest states are too close to rank with confidence.", "The ground state's bands, in r²SCAN+rVV10, touch or overlap only slightly, and that functional can close a real gap."]}, "run_times": {"this_property": ["Our DFT code, r²SCAN+rVV10 single point with Bader charges (8 atoms, 480 k-points, spin-polarised): 6.6 min on 16 vCPUs (Intel Xeon)."]}}